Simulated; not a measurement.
{"formula": "CaAu2Si2", "space_group": "I4/mmm", "property": "Seebeck coefficient against doping and temperature", "of": {"carriers": "holes"}, "method": {"name": "Boltzmann equation at a constant relaxation time, on r²SCAN's bands with spin–orbit coupling", "program": "The DFT code and BoltzTraP2 26.3.1", "known_error": "In our tests on six undoped semimetals at 300 K, it had the wrong sign in four, and missed the measured coefficients by 9 to 177 μV/K. In later tests with the DFT code on ScAs and WSi₂, whose bands overlap by over 1 eV, it had the right signs, and missed their small coefficients by up to 7 μV/K. Our only test on a doped crystal whose bands overlap by over 0.1 eV in r²SCAN was Cu₃SbSe₄, which is really a semiconductor, and there it missed measured coefficients by up to 340 μV/K."}, "notes": ["Each mass is that of one parabolic band with as many holes and the same conductivity or Seebeck coefficient. Those are of the holes alone, and count the undoped crystal's own among them. The Seebeck mass is null where no such band was found.", "The values without an axis are for grains of all orientations side by side.", "While one sign of carrier conducts, the coefficient depends on how the relaxation time changes with energy, and not on its length. The second set of values has scattering in proportion to the density of states, which in doped crystals missed measurements by more, nearly always falling short, and sometimes had the wrong sign. Among undoped semimetals it had the measured sign in CoSi, NbP, NbAs, TaAs and ScAs, but on r²SCAN's bands not in Fe₂VAl.", "Doping only moves the Fermi level in the static crystal's bands, which is crude at 10²¹ per cm³. Phonon drag and polarons are left out, and whether the crystal can be so doped or so heated isn't calculated."], "caution": "Some of these results are doubtful; see the notes after them.", "values": {"seebeck_coefficient_microvolt_per_K": null}, "structure": {"cell": {"a": 4.329, "c": 10.056}, "sites": [["Ca", "2a", 0, 0, 0], ["Au", "4d", 0, 0.5, 0.25], ["Si", "4e", 0, 0, 0.3851]], "relaxed_in": "r²SCAN", "starting_structure": "a calculated one from the Materials Project"}, "ground_state": {"method": "r²SCAN", "program": "dft", "energy_above_hull_meV_per_atom": 0, "magnetic_order": "none"}, "notes_on_the_results": {"notes": ["The interpolation misses further points by about 13 meV, which is more than our check allows. So the figures are only a guide, and aren't counted as this crystal's values.", "The undoped crystal's own electrons and holes change the coefficient by 10 μV/K or more up to 10²¹ per cm³ at 300 K, up to 10²¹ at 600 K and up to 10²¹ at 900 K, and the second set's often at heavier doping and lower temperature too. Those values, of which some even have their sign reversed, hang on the overlap, and on giving electrons and holes the same relaxation time. r²SCAN can close a real gap.", "The bands have an overlap of 3.42 eV, against an overlap of 3.36 eV without spin–orbit coupling. A narrow gap or an overlap can change much with the method, and these results with it.", "Within 0.3 eV of their top, the valence bands have maxima at a point near k = (0.17, 0.16, 0.91) (8 valleys). Here k is in the reciprocal axes of the conventional cell. Valleys with a barrier of under 15 meV between them count as one.", "BoltzTraP2 interpolated the bands from 797 k-points that symmetry leaves distinct, and misses further points in and around the overlap by about 13 meV.", "If the real crystal has a gap, even HSE06 may leave it too narrow or closed, since the structure was relaxed without one, which can move the bonds that set it.", "The undoped values hang on the overlap, and the coefficient above all on the assumption that electrons and holes have the same relaxation time.", "No doping that was calculated gives the coefficient the carriers' own sign, so they have no power factor."]}, "run_times": {"this_property": ["r²SCAN+SOC single point with band energies, 4 runs (5 atoms, 512 k-points): from 9 s (bands at 48 k-points) to 18 s (bands at 264 k-points) on 16 vCPUs (AMD EPYC), summing to 63 s.", "BoltzTraP2, band interpolation and Boltzmann transport (5 atoms, 7 bands, 797 irreducible k-points): 33 s on 4 vCPUs (AMD EPYC).", "BoltzTraP2, band interpolation and search for valleys (5 atoms, 7 bands, 797 irreducible k-points): 28 s on 4 vCPUs (AMD EPYC).", "Together these used 21 vCPU-minutes."]}}